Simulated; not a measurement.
{"guest": "F", "face": "tetragonal WSi₂(112)", "about": "F on the face and between the atoms under it. That bears on whether it gathers at the face of a growing film of WSi2, or is buried in it. The face was cut from the crystal with a = 3.23, c = 7.86 Å, with Si outermost. Its outer atoms shift off their symmetric places, in patterns that lie within 0.02 eV a cell of one another.", "coverage": "1 F atom in the cell, or 1.2 on each nm²", "method": "Plane-wave PAW DFT in VASP 6.6.1, with its usual datasets at 450 eV. rev-vdW-DF2 made the structures, from the proposals of the learned potential PET-MAD. RPBE, BEEF-vdW and r²SCAN+rVV10 are single points on those, with all lengths scaled to each one's own lattice. The face is an ideal one, in a small cell with no other defect, and energies are electronic unless they say otherwise. The slab is W20Si48, 10.4 Å thick with its lowest 20 atoms held, in a cell of 0.83 nm² by 24 Å. Its k-mesh is 3×2 shifted for structures and 4×4 shifted for energies, which are extrapolated from a Gaussian smearing of 0.2 eV, and have a dipole correction. The slab's runs have no spin, and each state was tested for a magnet from one start in rev-vdW-DF2. Against rev-vdW-DF2's, lengths are +0.5% in RPBE, +0.0% in BEEF-vdW, -0.6% in r²SCAN+rVV10. A depth is measured from the surface that a ball of radius 4 Å traces as it rolls over the film's nuclei. An atom is on the face where that is negative, shallow down to 2.15 Å, and deep from there to 4.3 Å.", "search": "PET-MAD relaxed 224 starts of the atom, on the face and under it, and found 16 minima that leave the other atoms on their sites. DFT relaxed the lowest few of each zone. A zone's state is the lowest that ended there. Any structure in which whole planes of the film had slid was set aside, even if lower, since these values are for the unfaulted film. PET-MAD then tried 96 bands between near minima, and 48 pushes of the atom. A top is the highest saddle that DFT converged on the lowest route that was found between two states, and was followed down on both sides. A route may begin at any site on the face whose depth is less than −0.8 Å, since moves along the face are taken to be easier. A lower state or route may exist, and a hop this near the face needn't have the bulk's barrier. Last, as a test, each buried state with a film atom over 0.6 Å off its clean site was shaken at random, by about 0.08 Å an atom, and relaxed again. One such shake can miss an unstable state.", "known_errors": ["Our check against measurements, mostly quoted ones, had only lone atoms in pure metals, with no halogen and only two on a lattice site. It added the interstitials' zero-point energies. For the deepest H's energy against the enthalpy of solution in the bulk, in 14 cases (H), rev-vdW-DF2 was off by a mean 0.11 eV (24% of their mean size), and by 21% in the changes between them, which met our mark. The first figure is 42% in RPBE, 52% in BEEF-vdW and 23% in r²SCAN+rVV10. For the face's state against the deepest, beside the enthalpy of segregation, in 15 cases (C, S, Si and H), rev-vdW-DF2 was off by a mean 0.29 eV (23% of their mean size), and by 56% in the changes between them, which missed our mark. The first figure is 25% in RPBE, 25% in BEEF-vdW and 30% in r²SCAN+rVV10. Those on a lattice site were off by 0.70 eV (50%) and 0.75 eV (79%), against measurements that we had marked beforehand as weak.", "For the barriers against measured ones, most of which are of diffusion in the bulk and were set beside the inner hop's, in 15 cases (C, H, N and O), rev-vdW-DF2 was off by a mean 0.24 eV (18% of their mean size), and by 34% in the changes between them, which missed our mark. The first figure is 17% in RPBE, 19% in BEEF-vdW and 19% in r²SCAN+rVV10.", "In random samples, the differences between a case's states and tops moved by a mean 0.01 eV (1% of their mean size) and at most 0.10 eV, in 174 cases, with two more k-points each way in rev-vdW-DF2. Lone atoms' formation energies then moved by a mean 0.01 eV (1% of their mean size) and at most 0.14 eV, in 171 cases. The Bader charges' grid wasn't tested.", "Our DFT code, a second code with its own datasets, differed on the energies between states and tops by a mean 0.02 eV (1% of their mean size) and at most 0.14 eV, in 122 cases, and in r²SCAN+rVV10 by a mean 0.02 eV (1% of their mean size) and at most 0.15 eV, in 122 cases. It didn't repeat the formation energies.", "On lattice sites, a larger slab moved those differences in rev-vdW-DF2 by a mean 0.11 eV (13% of their mean size) and at most 0.53 eV, in 18 cases, and the formation energies by a mean 0.09 eV (5% of their mean size) and at most 0.59 eV, in 20 cases.", "Between the atoms, a larger slab moved those differences in rev-vdW-DF2 by a mean 0.08 eV (4% of their mean size) and at most 0.37 eV, in 9 cases, and the formation energies by a mean 0.05 eV (4% of their mean size) and at most 0.20 eV, in 9 cases.", "With three times the starts, on the same potential, 1 of 119 states and 1 of 15 tops were new or over 0.05 eV lower."], "states": {"on the face": {"formation_energy_eV": {"from": "HF less ½ H2, in the gas", "rev-vdW-DF2": -1.82, "RPBE": -1.65, "BEEF-vdW": -1.83, "r²SCAN+rVV10": -2.01, "range": "0.36 eV, 20% of their mean size", "signs": "agree"}, "in_rev-vdW-DF2": {"depth_Å": -1.63, "height_over_the_clean_face's_outermost_atoms_Å": 1.7, "nearest_neighbours_Å": {"Si": [1.64]}, "bader_charge_e": -0.85, "largest_move_of_a_film_atom_Å": 0.23, "strain_energy_of_the_film_without_its_guests_on_the_structures_mesh_eV": 0.03, "wavenumbers_cm-1": "36 131 607", "it_and_its_neighbours_Å": "F 0.00 0.00 1.70; Si -0.07 -0.06 0.07"}}, "shallow": {"formation_energy_eV": {"from": "HF less ½ H2, in the gas", "rev-vdW-DF2": 2.24, "RPBE": 2.81, "BEEF-vdW": 2.53, "r²SCAN+rVV10": 2.36, "range": "0.57 eV, 23% of their mean size", "signs": "agree"}, "energy_over_that_on_the_face_eV": {"rev-vdW-DF2": 4.06, "RPBE": 4.46, "BEEF-vdW": 4.36, "r²SCAN+rVV10": 4.37, "range": "0.40 eV, 9% of their mean size", "signs": "agree"}, "in_rev-vdW-DF2": {"depth_Å": 1.62, "height_over_the_clean_face's_outermost_atoms_Å": -2.16, "nearest_neighbours_Å": {"Si": [1.78], "W": [2.2]}, "bader_charge_e": -0.92, "largest_move_of_a_film_atom_Å": 1.19, "strain_energy_of_the_film_without_its_guests_on_the_structures_mesh_eV": 1.72, "wavenumbers_cm-1": "237 312 437", "it_and_its_neighbours_Å": "F 0.00 0.00 -2.16; Si 0.00 -0.38 -0.42; W 0.00 1.95 -3.16"}}, "deep": {"formation_energy_eV": {"from": "HF less ½ H2, in the gas", "rev-vdW-DF2": 4.35, "RPBE": 4.94, "BEEF-vdW": 4.71, "r²SCAN+rVV10": 4.67, "range": "0.59 eV, 13% of their mean size", "signs": "agree"}, "energy_over_that_on_the_face_eV": {"rev-vdW-DF2": 6.17, "RPBE": 6.59, "BEEF-vdW": 6.53, "r²SCAN+rVV10": 6.68, "range": "0.51 eV, 8% of their mean size", "signs": "agree"}, "in_rev-vdW-DF2": {"depth_Å": 4.13, "height_over_the_clean_face's_outermost_atoms_Å": -5.06, "nearest_neighbours_Å": {"Si": [1.82], "W": [2.16, 2.16]}, "bader_charge_e": -0.92, "largest_move_of_a_film_atom_Å": 0.97, "strain_energy_of_the_film_without_its_guests_on_the_structures_mesh_eV": 2.2, "wavenumbers_cm-1": "335 367 383", "it_and_its_neighbours_Å": "F 0.00 0.00 -5.06; Si 0.97 0.09 -3.53; W -1.77 1.24 -5.06; W 0.61 0.09 -7.13"}}}, "doubts": ["Some of these results are doubtful; see the notes after them."], "notes_on_the_results": {"doubts": ["The deep state isn't the lowest that was found. A structure with one of the film's atoms moved by over 1.5 Å lies 0.92 eV lower, in rev-vdW-DF2 on the structures' mesh, and such structures weren't sought for themselves."]}, "run_times": ["rev-vdW-DF2 single points on a crystal at several volumes in VASP (3 atoms): 327 s on 16 vCPUs (Intel Xeon).", "RPBE single points on a crystal at several volumes in VASP (3 atoms): 76 s on 16 vCPUs (Intel Xeon).", "BEEF-vdW single points on a crystal at several volumes in VASP (3 atoms): 552 s on 16 vCPUs (AMD EPYC).", "r²SCAN+rVV10 single points on a crystal at several volumes in VASP (3 atoms): 250 s on 16 vCPUs (AMD EPYC).", "a search with the learned potential PET-MAD, 6 runs (68 to 69 atoms): 25 to 6,473 s each on 16 vCPUs (AMD EPYC).", "rev-vdW-DF2 relaxation of a slab in VASP, with the learned potential PET-MAD choosing the steps, 15 runs (68 to 69 atoms): 276 to 3,304 s each on 16 vCPUs (AMD EPYC, Intel Xeon).", "rev-vdW-DF2 single point on a slab in VASP, with Bader's charges by critic2, 6 runs (68 to 69 atoms): 510 to 842 s each on 16 vCPUs (AMD EPYC, Intel Xeon).", "RPBE, BEEF-vdW and r²SCAN+rVV10 single points on a slab in VASP, 6 runs (68 to 69 atoms): 2,287 to 4,033 s each on 16 vCPUs (AMD EPYC).", "rev-vdW-DF2 test for spin in VASP (68 atoms): 1,015 s on 16 vCPUs (AMD EPYC).", "rev-vdW-DF2 test for spin, force constants of a guest, and single point without it in VASP, 5 runs (69 atoms): 1,292 to 2,111 s each on 16 vCPUs (AMD EPYC, Intel Xeon).", "rev-vdW-DF2 search for a saddle in VASP, with the learned potential PET-MAD choosing the steps, 8 runs (69 atoms): 844 to 3,096 s each on 16 vCPUs (AMD EPYC, Intel Xeon).", "rev-vdW-DF2 relaxations from a saddle's two sides in VASP, with the learned potential PET-MAD choosing the steps, 2 runs (69 atoms): 1,601 to 4,100 s each on 16 vCPUs (AMD EPYC, Intel Xeon).", "rev-vdW-DF2 relaxation of a molecule, and its single points in four functionals, in VASP, 2 runs (2 atoms): 132 to 278 s each on 16 vCPUs (AMD EPYC, Intel Xeon)."]}